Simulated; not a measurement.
{"formula": "CsBrF6", "space_group": "R-3", "property": "band gap under pressure", "method": {"name": "r²SCAN, from cells of slightly less and more volume with the shape and atoms relaxed, at 0 K", "program": "dft", "known_error": "In our tests of r²SCAN on nine mostly stiff crystals without moments, the gap's dE/d ln V was on average 1.0 eV from the measured one and its dE/dP 7 meV per GPa, though a soft crystal's error per GPa can be many times that."}, "notes": ["The remaining notes are on the crystal's structure and ground state.", "The gap of a halide in r²SCAN is typically 25 to 35% too narrow, by our tests."], "caution": "Some of these results are doubtful; see the notes after them.", "values": {"gap_slope_with_pressure_meV_per_GPa": -21.9, "gap_slope_with_log_volume_eV": 0.3, "least_direct_gap_slope_with_log_volume_eV": 0.3, "hydrostatic_bulk_modulus_GPa": 13.8}, "structure": {"cell": {"a": 7.886, "c": 8.006}, "sites": [["Cs", "3a", 0, 0, 0], ["Br", "3b", 0, 0, 0.5], ["F", "18f", 0.0521, 0.2139, 0.6377]], "relaxed_in": "r²SCAN", "starting_structure": "a measured one from the Crystallography Open Database"}, "ground_state": {"method": "r²SCAN", "program": "dft", "energy_above_hull_meV_per_atom": 0, "band_gap_eV": 4.33, "magnetic_order": "none"}, "notes_on_the_results": {"notes": ["With 2% less and more volume (steps of 0.02 in ln V), and the shape and atoms relaxed, the pressure changes by +0.30 and −0.26 GPa, which is a bulk modulus of 13.8 GPa. Each 1% of volume changes a by 0.35% and c by 0.31%.", "The r²SCAN gap changes by −6 meV when squeezed and by +6 meV when stretched, so dE/d ln V is 0.30 eV and dE/dP is −21.9 meV per GPa.", "The gap stays direct, so the least direct gap has nearly the same slope.", "A slope of under 1 eV in the volume is within the method's error, so even its sign is unsure."]}, "run_times": {"this_property": ["r²SCAN relaxation in a fixed cell, 5 runs (8 atoms, 275 k-points): from 5 s (2 steps) to 14 s (3 steps) on 16 vCPUs, summing to 42 s.", "r²SCAN single point with band energies, 3 runs (8 atoms, 81 k-points): from 6 s (bands at 28 k-points) to 9 s (bands at 52 k-points) on 4 vCPUs (AMD EPYC), summing to 22 s.", "Together these used 13 vCPU-minutes."]}}